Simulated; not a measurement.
{"formula": "Sr2AuSb", "space_group": "Fm-3m", "property": "refractive index and optical absorption", "method": {"name": "r²SCAN+rVV10 by independent particles, moved to HSE06's gap, without excitons, local fields, phonons or spin–orbit coupling", "program": "dft", "known_error": "In our tests on 54 crystals with direct gaps over 1.2 eV, it missed the refractive index measured below the gap by 3% on average, while Abbe numbers were about a quarter too high, and absorption near the edge was often only half the measured."}, "notes": ["The remaining notes are on the crystal's structure and ground state.", "Without spin–orbit coupling, a narrow gap in r²SCAN+rVV10 of a compound of Sb, Te, Hg or Tl can be too wide as well as too narrow.", "With spin–orbit coupling a gap in r²SCAN+rVV10 is usually too narrow, so it needn't be nearer the real one than the gap without."], "caution": "Some of these results are doubtful; see the notes after them.", "values": {"refractive_index_at_long_wavelengths": 4.47, "electronic_permittivity": 20.0, "refractive_index_at_589_nm": 4.02, "abbe_number": null, "onset_of_direct_absorption_at_1_per_μm_eV": 0.99, "onset_above_band_gap_eV": 0.13, "onset_of_direct_absorption_at_10_per_μm_eV": 1.12, "direct_absorption_at_589_nm_per_μm": 43, "efficiency_of_an_ideal_solar_cell_0.5_μm_thick_by_direct_absorption_percent": 25.4}, "structure": {"cell": {"a": 7.834}, "sites": [["Sr", "8c", 0.25, 0.25, 0.25], ["Au", "4a", 0, 0, 0], ["Sb", "4b", 0.5, 0.5, 0.5]], "relaxed_in": "r²SCAN+rVV10", "starting_structure": "a calculated one from the Materials Project"}, "ground_state": {"method": "r²SCAN+rVV10", "program": "dft", "energy_above_hull_meV_per_atom": 16, "magnetic_order": "none"}, "notes_on_the_results": {"notes": ["Every transition is moved down by 0.05 eV, which makes the least direct gap 0.99 eV, as in HSE06. The band gap in HSE06 is 0.85 eV, and without phonons nothing is absorbed between the two.", "The transition across r²SCAN+rVV10's least direct gap, at L, is allowed: its Kane energy 2|p|²/m is 7.90 eV, as a mean over polarisations. That is summed over the 3 transitions within about 0.03 eV of the lowest.", "Up to 8 eV, the mean ε₂, smoothed, has peaks of 43 at 1.3 eV, 18 at 2.3 eV and 7.6 at 6.1 eV.", "Light of 589 nm lies above the direct gap, so the index there is the real part of a complex one, which we haven't tested and which can change fast with the wavelength. The index doesn't rise from 656 nm to 486, where it is 3.01 and 2.89, so it has no Abbe number.", "Sunlight (AM1.5G) offers 52.3 mA/cm² above the band gap of 0.85 eV, of which a film 500 nm thick on a mirror, with no reflection at its front, absorbs 48.8 by direct transitions. With only the radiative loss of a perfect absorber with that gap, a film's efficiency would be 25.4%.", "Spin–orbit coupling, which is left out, narrows the least direct gap by 0.28 eV, and may move the onsets by as much. A solar cell's efficiency could be far from this one.", "The onsets share the error of HSE06's gap. In our tests on 27 semiconductors to which it gave under 1 eV, HSE06 missed the measured gap by 0.2 eV on average."]}, "run_times": {"this_property": ["HSE06 single point with band energies (4 atoms, 5×5×5 k-mesh, bands at 4 k-points): 15 s on 16 vCPUs (AMD EPYC).", "r²SCAN+rVV10 single point with independent-particle optics, 2 runs (4 atoms, 7×7×7 k-mesh): 10 s (1 k-point for the optics, 18 empty bands) and 78 s (32 empty bands) on 4 vCPUs (AMD EPYC).", "Together these used 9.9 vCPU-minutes."]}}